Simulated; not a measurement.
{"formula": "FeF3", "space_group": "Pm-3m", "property": "orbital make-up of the electronic states", "method": {"name": "r²SCAN+U (U = 2.5 eV on Fe), with Löwdin's projections of the states", "program": "our DFT code", "known_error": "In our tests on eleven compounds of Cr to Ni, VASP's U, which acts on other orbitals than our DFT code's, gave the d states 1 to 9 points more of the valence edge, in one made the lowest empty state another band's, and moved the d states' centre up by up to 0.4 eV and the anion's p down by up to 0.6 in the five where those were compared, while another choice of orbitals often changes a share by 10 to 60% of itself."}, "notes": ["Our DFT code projects the states on free atoms' orbitals, made orthogonal by Löwdin's method, and our own script averages over energy, so counts and shares are approximate.", "A shell's centre is the mean energy of the middle 80% of its filled states, over all its element's atoms, and its marks are the means around their 10% and 90% points. Its count includes its share of the bonds, so a formally empty shell has one too.", "What a shell has below the lowest energy that is counted, as in the 2s bands of N, O and F, is left out, so its count can be short.", "Energies are from the valence-band top, and states are counted down to −12 eV. A shell may have gaps between its marks, so its centre is a mean and needn't be a level. Weight in a distant band can pull a mark far out, and the centre too.", "The U lowers the filled states of the shell that it acts on and raises the empty ones, so these figures depend on its size.", "The shares of the highest filled and the lowest empty state are means over any states that are degenerate with them. Those within 0.3 eV can differ, since a flatter band nearby can outweigh that state.", "The rest of the states lies in shells that aren't named, such as most elements' outer s, or in no orbital, as between the atoms. Most metals' empty p shells aren't projected on, so their neighbours' counts and shares take in part of that weight.", "The remaining notes are on the crystal's structure and ground state.", "In our tests on five chlorides and bromides, the gap in r²SCAN with a U was up to 1.5 eV too narrow. We have tested no fluoride, whose gap may be several eV too narrow.", "r²SCAN+U can choose the wrong magnetic order, or give one to a crystal that really has none."], "structure": {"cell": {"a": 3.855}, "sites": [["Fe", "1a", 0, 0, 0], ["F", "3d", 0.5, 0, 0]], "relaxed_in": "r²SCAN+U (U = 2.5 eV on Fe)", "starting_structure": "a calculated one from the Materials Project"}, "values": {"filled_shells": {"Fe 3d": {"electrons_per_atom": 5.5, "centre_eV": -4.56, "lower_mark_eV": -6.1, "upper_mark_eV": -0.8}, "F 2p": {"electrons_per_atom": 5.7, "centre_eV": -1.78, "lower_mark_eV": -4.6, "upper_mark_eV": -0.5}}, "shares_within_0.3_eV_of_the_valence_band_top_percent": {"F 2p": 72, "Fe 3d": 25, "the rest": 2}, "shares_within_0.3_eV_of_the_conduction_band_bottom_percent": {"Fe 3d": 92, "F 2p": 8}, "shares_of_the_highest_filled_state_percent": {"F 2p": 74, "Fe 3d": 24, "the rest": 2}, "shares_of_the_lowest_empty_state_percent": {"Fe 3d": 92, "F 2p": 7, "the rest": 1}}, "ground_state": {"method": "r²SCAN+U", "program": "our DFT code", "energy_above_hull_meV_per_atom": 9, "magnetic_order": "antiferromagnetic"}, "notes_on_the_results": {"notes": ["The remaining notes are on the crystal's structure and ground state.", "The crystal's relaxation began in space group P321 with 12 atoms in the primitive cell, and ended within 0.03 Å of the higher symmetry of space group Pm-3m.", "The crystal lies 9 meV per atom above another structure of this formula, a measured one (COD 1000476) in space group R-3c."]}, "run_times": {"this_property": ["Our DFT code, r²SCAN+U single point with density of states (24 atoms, 108 k-points, 720-point k-mesh for the density of states, spin-polarised): 2.2 min on 16 vCPUs (Intel Xeon)."]}}